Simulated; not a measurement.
{"formula": "Ba3CaSn2O6", "space_group": "P-3m1", "property": "Raman spectrum", "method": {"name": "harmonic modes at Γ, from force constants, Born charges and Raman tensors by perturbation theory in r²SCAN, with Placzek's formula for a powder's areas at 532 nm and 300 K, off resonance", "program": "The DFT code, with our own scripts for the modes, their symmetries and their areas", "known_error": "In our tests on 40 insulators, half of 110 measured Raman lines were met within 1.4%, and nine in ten within 7%; none of those crystals had an imaginary mode at Γ."}, "notes": ["Strongest means of largest area. Widths aren't calculated, and a narrow line may stand taller.", "Only a few kinds of bond are examined in naming a mode's motion, so it may also stretch others.", "The values leave out spin–orbit coupling.", "The remaining notes are on the crystal's structure and ground state.", "The gap in r²SCAN is typically 20 to 30% too narrow, by our tests."], "caution": "Some of these results are doubtful; see the notes after them.", "values": {"lines_allowed_by_symmetry": 9, "strongest_line_cm-1": null, "strongest_line_percent_of_area": null, "strongest_line_efficiency_1e-9_per_cm_per_sr": null, "total_efficiency_1e-9_per_cm_per_sr": null, "lines": [{"frequency_cm-1": 59, "symmetry": "Eg", "area_percent_of_strongest": null, "kinetic_energy_and_motion": "Ba 73%, O 26%"}, {"frequency_cm-1": 104, "symmetry": "A1g", "area_percent_of_strongest": null, "kinetic_energy_and_motion": "Ba 87%"}, {"frequency_cm-1": 107, "symmetry": "Eg", "area_percent_of_strongest": null, "kinetic_energy_and_motion": "Sn 58%, O 27%, Ba 15%; shifts SnO₃ groups"}, {"frequency_cm-1": 145, "symmetry": "Eg", "area_percent_of_strongest": null, "kinetic_energy_and_motion": "O 60%, Sn 31%; turns SnO₃ groups"}, {"frequency_cm-1": 170, "symmetry": "A1g", "area_percent_of_strongest": null, "kinetic_energy_and_motion": "Sn 76%; shifts SnO₃ groups"}, {"frequency_cm-1": 282, "symmetry": "Eg", "area_percent_of_strongest": null, "kinetic_energy_and_motion": "O 94%; bends SnO₃ groups"}, {"frequency_cm-1": 387, "symmetry": "A1g", "area_percent_of_strongest": null, "kinetic_energy_and_motion": "O 93%; bends SnO₃ groups"}, {"frequency_cm-1": 548, "symmetry": "Eg", "area_percent_of_strongest": null, "kinetic_energy_and_motion": "O 93%; stretches Sn–O antisymmetrically"}, {"frequency_cm-1": 682, "symmetry": "A1g", "area_percent_of_strongest": null, "kinetic_energy_and_motion": "O 95%; stretches Sn–O symmetrically"}], "optical_modes_by_where_symmetry_allows_them": {"Raman": "4A1g + 5Eg", "infrared": "5A2u + 6Eu", "neither Raman nor infrared": "A1u + A2g"}, "mean_electronic_permittivity": 4.52}, "structure": {"cell": {"a": 6.116, "c": 7.067}, "sites": [["Ba", "1a", 0, 0, 0], ["Ba", "2d", "1/3", "2/3", 0.3766], ["Ca", "1b", 0, 0, 0.5], ["Sn", "2d", "1/3", "2/3", 0.8531], ["O", "6i", 0.1731, 0.8269, 0.6963]], "relaxed_in": "r²SCAN", "starting_structure": "a calculated one from the Alexandria database"}, "ground_state": {"method": "r²SCAN", "program": "dft", "energy_above_hull_meV_per_atom": 0, "magnetic_order": "none"}, "notes_on_the_results": {"notes": ["By the unsettled areas, the line of largest area, at 145 cm⁻¹ and of symmetry Eg, has an efficiency of 515 × 10⁻⁹ per cm and steradian, and 44% of the area of all the lines. Together, they have 1173 × 10⁻⁹ per cm and steradian.", "No strongest line or area counts as a value, since the structure is unstable as calculated.", "For the three strongest lines by the unsettled areas, the sites with at least 15% of the kinetic energy are: O (60%) and Sn (31%) in the Eg line at 145 cm⁻¹; Ba2 (73%) and O (26%) in the Eg line at 59 cm⁻¹; O (95%) in the A1g line at 682 cm⁻¹. An element's sites are numbered in the structure's order.", "With a least direct gap of only 2.45 eV in r²SCAN, the Raman strengths are rough, and in our test a gap of 1.2 eV gave ZnO the wrong strongest line. They grow fast as a gap narrows, so any error in the gap shows in them, and a laser of 2.33 eV that is near the real gap, or above it, gives other strengths, by resonance.", "An imaginary frequency means that in r²SCAN the crystal would distort along that vibration. Moving the atoms along the vibration at 102i cm⁻¹ would lower the space group to P-3.", "An imaginary mode, A2g at 102i cm⁻¹, isn't Raman-active, and so isn't among the lines.", "Its harmonic spectrum, by frozen waves, has a mode of 105i cm⁻¹ at A, so the crystal may distort at 0 K, and all of this is for the undistorted structure."]}, "run_times": {"this_property": ["r²SCAN DFPT Γ-point phonons, permittivity and Born charges with their ground state (12 atoms, 100 k-points, further k-points of its own for the field's response): 2.5 min on 4 vCPUs (Intel Xeon Platinum 8259CL).", "r²SCAN DFPT Raman tensors and χ⁽²⁾ with their ground state (12 atoms, 4×4×4 k-mesh, further k-points of its own for the field's response): 35 s on 16 vCPUs (AMD EPYC).", "Together these used 19 vCPU-minutes."]}}